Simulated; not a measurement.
{"reaction": "SbCl3(NHMe2) → SbCl3 + HNMe2", "what": "Loss of NHMe2 from trichloro(dimethylamine)antimony as a neutral molecule, in the gas", "ligands": {"NHMe2": "dimethylamine"}, "about": "Each species is calculated as one uncharged molecule in vacuum, in its lowest form found, whatever its form in a real solid, liquid or vapour. Molecules are chosen to fill series, and some have never been made.", "series": ["Loss of NHMe2 from MCl3(NHMe2) as a neutral molecule, in the gas", "Loss of L from SbCl3L as a neutral molecule, in the gas"], "method": {"program": "The DFT code, in Gaussian basis sets, with all electrons and scalar relativity (X2C).", "structures": "Shapes, conformers and spins were searched with the learned potential OrbMol-v2. The lowest few of each spin were then relaxed in PBE0-D3(BJ), which also gave the harmonic vibrations. That used x2c-TZVPPall on C and H, and the energies' basis on other atoms.", "energies": "Single points on those structures, each with a search for lower electronic states, in x2c-TZVPPall (quadruple zeta from K on) with added diffuse functions, and with no counterpoise correction. Open shells are unrestricted, and so is a singlet where that lowers it. Each species has the spin that is lowest in ωB97M-V, which is the main method. ωB97M(2) is a double hybrid.", "CCSD(T)": "On restricted Hartree–Fock orbitals, in x2c-TZVPPall, plus MP2's change on going to x2c-QZVPPall with added diffuse functions. Hf to Hg instead have cc-pwCVTZ-PP and cc-pwCVQZ-PP, with core potentials. The valence is correlated, with any shells just under it, and the rest is frozen. It isn't extrapolated to a complete basis.", "thermal_terms": "An ideal gas at 1 bar, of rigid rotors with PBE0-D3(BJ)'s unscaled harmonic vibrations. The entropy of modes under about 100 cm⁻¹ is damped by Grimme's formula. Only one conformer counts, so entropies and free energies of floppy molecules are rough. All the methods share these terms, and the spin–orbit shift.", "charges_and_bond_orders": "Intrinsic charges and spin populations come from the DFT code's own form of intrinsic atomic orbitals, and bond orders are Wiberg–Mayer indices in similar orbitals.", "spin_orbit_coupling": "Its shift is that of self-consistent two-component PBE0, in a triple-zeta basis with spin–orbit core potentials on heavy atoms. A light degenerate radical has its first-order lowering instead, and a free F, Cl or Br atom has its hydride's shift plus that lowering (an atom's from the DFT code's built-in PBE atom)."}, "check_against_measurements": "This reaction counts as unchecked, as the check had too few cases like it. On 25 measured binding enthalpies of neutral ligands (mostly CO on transition metals, and amines and ethers on group 13), ωB97M-V is off by a mean of 13 kJ/mol (12%), and misses the marks that were set beforehand.", "check_of_the_search": "Of 139 random reactions that were searched again, with 2.5 times the effort and other random starts, 0 of 263 species and 2 of 32 saddles came out over 4 kJ/mol lower. The largest fall in a barrier was 41 kJ/mol (13%). The reaction enthalpies moved by a mean of 0.1 kJ/mol (0.04%). That leaves out 1 whose repeat hadn't ended.", "products_less_reactants": {"enthalpy_at_298_K_kJ_per_mol": {"ωB97M-V": 58.0, "PBE0-D3(BJ)": 60.4, "r²SCAN-D4": 59.6, "ωB97M(2)": 58.7, "CCSD(T)": 58.8}, "agreement": "The 5 values agree on its sign. They span 2 kJ/mol, or 4% of ωB97M-V's.", "its_parts_kJ_per_mol": {"ωB97M-V electronic energy": 65.7, "spin–orbit shift": -0.2, "PBE0-D3(BJ) zero-point energy": -6.4, "heating to 298 K": -1.0}, "PBE0-D3(BJ)_entropy_at_298_K_J_per_mol_K": 157, "ωB97M-V_Gibbs_energy_at_1_bar_kJ_per_mol": {"298 K": 11, "500 K": -23, "700 K": -56}, "D3(BJ)_dispersion's_part_of_PBE0's_value_kJ_per_mol": 17.6}, "the_broken_bond_in_PBE0-D3(BJ)": {"ligand": "NHMe2", "distances_Å": {"Sb–N": 2.598}, "bond_order": 0.23, "relaxed_force_constant_N_per_m": 38, "ligand's_intrinsic_charge_e": 0.15, "ligand's_Bader_charge_e": 0.09, "electronic_energy_to_part_the_unrelaxed_fragments_kJ_per_mol": 76, "their_relaxation_afterwards_kJ_per_mol": {"the rest": -7, "the ligand": -1}}, "ceilings_on_the_rate": {"method": "A rough ceiling, as no path was searched: the equilibrium constant, times the rate at which the two products would rejoin if every collision of hard spheres 5 Å across did so, and at most kT/h. A barrier to rejoining, a change of spin or the need to line up makes the real rate lower, perhaps by powers of ten. It's the forward rate alone, in the high-pressure limit, so a small molecule at a reactor's pressure can be far slower, and a surface far faster. The rates aren't checked against measurements, and an error of 10 kJ/mol changes one 8-fold at 300 °C. The methods share their entropies, whose error can be tenfold too, and isn't in the spread.", "200 °C": {"log10_of_the_rate_per_s": {"ωB97M-V": 11.8, "PBE0-D3(BJ)": 11.5, "r²SCAN-D4": 11.6, "ωB97M(2)": 11.7, "CCSD(T)": 11.7}, "spread_across_methods_in_powers_of_ten": 0.3, "in_ωB97M-V": {"set_by": "the products' parting", "ΔH_kJ_per_mol": 55, "log10_of_the_prefactor_of_exp(−ΔH/RT)_per_s": 17.9}}, "300 °C": {"log10_of_the_rate_per_s": {"ωB97M-V": 12.9, "PBE0-D3(BJ)": 12.7, "r²SCAN-D4": 12.8, "ωB97M(2)": 12.9, "CCSD(T)": 12.8}, "spread_across_methods_in_powers_of_ten": 0.2, "in_ωB97M-V": {"set_by": "the products' parting", "ΔH_kJ_per_mol": 54, "log10_of_the_prefactor_of_exp(−ΔH/RT)_per_s": 17.8}}, "400 °C": "In every method it's at the cap that kT/h sets, 10^13.1 per s, so the energies don't limit it."}, "species": [{"species": "SbCl3(NHMe2)", "name": "trichloro(dimethylamine)antimony", "formula": "C2H7Cl3NSb", "spin": "singlet", "starts_relaxed": {"by the learned potential": 32, "by DFT, until clearly higher": 3}, "in_PBE0-D3(BJ)": {"bonds_to_the_centre": [{"ligand": "Cl", "count": 2, "distances_Å": {"Sb–Cl": 2.359}, "bond_order": 0.81, "relaxed_force_constant_N_per_m": 189, "ligand's_intrinsic_charge_e": -0.39}, {"ligand": "Cl", "count": 1, "distances_Å": {"Sb–Cl": 2.395}, "bond_order": 0.75, "relaxed_force_constant_N_per_m": 167, "ligand's_intrinsic_charge_e": -0.44}, {"ligand": "NHMe2", "count": 1, "distances_Å": {"Sb–N": 2.598}, "bond_order": 0.23, "relaxed_force_constant_N_per_m": 38, "ligand's_intrinsic_charge_e": 0.15}], "angles_degrees": {"Cl–Sb–Cl": [93, 98], "Cl–Sb–N": [80, 169]}, "centre's_charge_e": {"intrinsic": 1.06, "Bader": 1.63}, "dipole_moment_D": 6.57, "highest_filled_level_eV": -7.46, "orbital_gap_eV": 5.84, "zero_point_energy_kJ_per_mol": 258.4, "entropy_at_298_K_J_per_mol_K": 453, "strongest_harmonic_infrared_bands_[cm⁻¹,km/mol]": [[316, 152], [343, 69], [896, 136], [3024, 116], [3093, 30]], "atoms_Å": "Sb 0.000 0.000 0.000; Cl 1.381 -1.904 -0.183; Cl -1.614 -0.614 -1.606; Cl -1.265 -0.946 1.801; C 0.653 1.693 -2.872; N 1.288 0.583 -2.180; C 2.690 0.833 -1.885; H 1.190 1.972 -3.786; H -0.372 1.429 -3.125; H 0.635 2.564 -2.213; H 1.190 -0.269 -2.719; H 2.766 1.665 -1.181; H 3.131 -0.050 -1.427; H 3.261 1.097 -2.783"}}, {"species": "SbCl3", "name": "antimony trichloride", "formula": "Cl3Sb", "spin": "singlet", "starts_relaxed": {"by the learned potential": 16, "by DFT, until clearly higher": 3}, "in_PBE0-D3(BJ)": {"bonds_to_the_centre": [{"ligand": "Cl", "count": 3, "distances_Å": {"Sb–Cl": 2.334}, "bond_order": 0.87, "relaxed_force_constant_N_per_m": 217, "ligand's_intrinsic_charge_e": -0.36}], "angles_degrees": {"Cl–Sb–Cl": [97]}, "centre's_charge_e": {"intrinsic": 1.07, "Bader": 1.61}, "dipole_moment_D": 2.52, "highest_filled_level_eV": -8.58, "orbital_gap_eV": 6.59, "zero_point_energy_kJ_per_mol": 8.9, "entropy_at_298_K_J_per_mol_K": 338, "strongest_harmonic_infrared_bands_[cm⁻¹,km/mol]": [[120, 2], [149, 4], [361, 160], [384, 23]], "atoms_Å": "Sb 0.000 0.000 0.000; Cl -1.268 1.504 1.255; Cl 0.190 1.301 -1.928; Cl 2.081 0.519 0.920"}}, {"species": "HNMe2", "name": "dimethylamine", "formula": "C2H7N", "smiles": "CNC", "spin": "singlet"}], "run_times": ["search over shapes, conformers and spins, with the learned potential OrbMol-v2, 3 runs (4 to 14 atoms): 13 to 84 s each on 4 vCPUs (AMD EPYC, Intel Xeon).", "PBE0-D3(BJ) relaxations and vibrations, in the DFT code (14 atoms): 277 s on 8 vCPUs (AMD EPYC).", "single points in four functionals, with PBE0's charges and bond orders, in the DFT code (14 atoms): 115 s on 8 vCPUs (AMD EPYC).", "PBE0-D3(BJ) relaxations and vibrations, in the DFT code, 2 runs (4 to 10 atoms): 17 to 112 s each on 4 vCPUs (AMD EPYC).", "single points in four functionals, with PBE0's charges and bond orders, in the DFT code, 2 runs (4 to 10 atoms): 28 to 48 s each on 4 vCPUs (AMD EPYC).", "PBE0 single points without and with spin–orbit coupling, in the DFT code, 3 runs (4 to 14 atoms): 4 to 26 s each on 4 vCPUs (AMD EPYC).", "CCSD(T) in a triple-zeta basis, and MP2 in a quadruple-zeta one, in the DFT code (14 atoms): 232 s on 16 vCPUs (AMD EPYC).", "CCSD(T) in a triple-zeta basis, and MP2 in a quadruple-zeta one, in the DFT code, 2 runs (4 to 10 atoms): 11 to 18 s each on 8 vCPUs (AMD EPYC).", "PBE0-D3(BJ) single points of the two unrelaxed fragments, in the DFT code (4 atoms): 9 s on 4 vCPUs (AMD EPYC)."]}